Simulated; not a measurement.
{"formula": "CuSbSe2", "space_group": "Pnma", "property": "phonon spectrum", "method": {"name": "harmonic phonons by finite displacements in r²SCAN+rVV10", "program": "The DFT code for the forces and phonopy 4.13 for the interpolation, with our own scripts for the force constants and sums", "known_error": "In our tests of r²SCAN on insulators without moments, the highest optical frequency at Γ, without any longitudinal shift, was typically 1.3% from the measured one (91 crystals) and the entropy at 298 K 1.2% (62), with nine in ten within about 6 and 4%, but one soft polar mode was 30% too low."}, "notes": ["The force constants are from frozen waves at 8 distinct wavevectors, on a superlattice that is at least 7 Å across.", "The LO–TO splitting is from Born charges and ε∞ found by perturbation theory with r²SCAN.", "The sums over the modes are given whether or not the crystal survives to each temperature, and leave out anharmonicity and thermal expansion.", "An instability between the calculated wavevectors could be missed, as could a weak one to a uniform strain.", "The Debye temperature is that of a Debye spectrum with the same mean frequency, and can lie far from the usual one, which rests on the sound waves.", "The dispersion's lines are in the reciprocal axes of the conventional cell, and run from Γ up to the wave that doubles the primitive cell. A point with * is interpolated, which is least sure for the lowest branches, and can make a real mode imaginary. At ζ = 0 the longitudinal modes have their shift for that direction. On a superlattice under 10 Å across, a low mode with * can be off by half or more, as one was in our test of HfVGe. Here the interpolation may well make the lowest modes too soft.", "A negative frequency is an imaginary one.", "Wavevectors q are in the reciprocal axes of the conventional cell.", "The values leave out spin–orbit coupling.", "The remaining notes are on the crystal's structure and ground state.", "r²SCAN+rVV10 puts Cu's and Ag's filled d levels too high, so such a compound's gap is typically 0.6 to 1.1 eV too narrow, and can close."], "caution": "Some of these results are doubtful; see the notes after them.", "structure": {"cell": {"a": 6.347, "b": 3.969, "c": 14.923}, "sites": [["Cu", "4c", 0.2462, 0.25, 0.1716], ["Sb", "4c", 0.2749, 0.25, 0.9404], ["Se", "4c", 0.1213, 0.25, 0.3236], ["Se", "4c", 0.3756, 0.25, 0.5972]], "relaxed_in": "r²SCAN+rVV10", "starting_structure": "a calculated one from the Materials Project"}, "values": {"has_imaginary_modes": false, "highest_frequency_cm-1": 225, "optical_frequencies_at_gamma_cm-1": [23, 28, 32, 36, 40, 48, 52, 53, 53, 58, 59, 63, 71, 88, 88, 104, 104, 107, 110, 117, 123, 139, 140, 141, 141, 142, 146, 150, 151, 185, 186, 187, 187, 194, 195, 195, 198, 206, 206, 210, 212, 213, 217, 217, 225], "frequencies_at_zone_boundary_cm-1": {"q = (0, 0, 1/2)": [18, 18, 20, 20, 30, 30, 36, 36, 50, 50, 55, 55, 56, 56, 64, 64, 87, 87, 100, 100, 116, 116, 124, 124, 139, 139, 141, 141, 147, 147, 148, 148, 185, 185, 187, 187, 195, 195, 196, 196, 207, 207, 212, 212, 213, 213, 223, 223], "q = (1/2, 0, 0)": [34, 34, 36, 36, 40, 40, 53, 53, 54, 54, 59, 59, 60, 60, 61, 61, 90, 90, 103, 103, 114, 114, 119, 119, 137, 137, 141, 141, 145, 145, 147, 147, 185, 185, 191, 191, 194, 194, 195, 195, 209, 209, 212, 212, 213, 213, 222, 222], "q = (1/2, 0, 1/2)": [35, 35, 35, 35, 45, 45, 52, 52, 56, 56, 58, 58, 58, 58, 62, 62, 90, 90, 99, 99, 118, 118, 121, 121, 139, 139, 143, 143, 143, 143, 144, 144, 185, 185, 191, 191, 194, 194, 195, 195, 209, 209, 211, 211, 213, 213, 222, 222], "q = (0, 1/2, 0)": [43, 43, 50, 50, 52, 52, 57, 57, 63, 63, 73, 73, 78, 78, 81, 81, 92, 92, 93, 93, 120, 120, 136, 136, 149, 149, 151, 151, 152, 152, 157, 157, 179, 179, 179, 179, 183, 183, 196, 196, 209, 209, 209, 209, 214, 214, 216, 216], "q = (0, 1/2, 1/2)": [45, 45, 46, 46, 51, 51, 59, 59, 62, 62, 73, 73, 77, 77, 83, 83, 88, 88, 98, 98, 119, 119, 135, 135, 149, 149, 151, 151, 154, 154, 157, 157, 179, 179, 180, 180, 183, 183, 196, 196, 209, 209, 210, 210, 214, 214, 216, 216], "q = (1/2, 1/2, 0)": [49, 49, 49, 49, 57, 57, 57, 57, 61, 61, 61, 61, 69, 69, 69, 69, 95, 95, 95, 95, 135, 135, 135, 135, 147, 147, 147, 147, 154, 154, 154, 154, 180, 180, 180, 180, 196, 196, 196, 196, 204, 204, 204, 204, 214, 214, 214, 214], "q = (1/2, 1/2, 1/2)": [50, 50, 50, 50, 56, 56, 56, 56, 61, 61, 61, 61, 68, 68, 68, 68, 95, 95, 95, 95, 133, 133, 133, 133, 147, 147, 147, 147, 154, 154, 154, 154, 180, 180, 180, 180, 196, 196, 196, 196, 204, 204, 204, 204, 214, 214, 214, 214]}, "dispersion_cm-1": {"(ζ, 0, 0)": {"ζ = 0": [0, 0, 0, 23, 28, 32, 36, 40, 47, 52, 53, 53, 58, 59, 63, 71, 88, 88, 104, 104, 107, 110, 117, 123, 139, 140, 141, 141, 142, 147, 150, 151, 185, 186, 187, 192, 194, 195, 195, 198, 206, 206, 212, 213, 217, 217, 218, 225], "ζ = 1/4*": [22, 24, 29, 31, 35, 42, 48, 50, 51, 52, 53, 56, 56, 60, 61, 67, 77, 93, 104, 105, 105, 116, 116, 127, 138, 138, 139, 142, 143, 145, 149, 149, 185, 185, 188, 193, 194, 195, 195, 196, 207, 208, 211, 213, 214, 218, 219, 224], "ζ = 1/2": [34, 34, 36, 36, 40, 40, 53, 53, 54, 54, 59, 59, 60, 60, 61, 61, 90, 90, 103, 103, 114, 114, 119, 119, 137, 137, 141, 141, 145, 145, 147, 147, 185, 185, 191, 191, 194, 194, 195, 195, 209, 209, 212, 212, 213, 213, 222, 222]}, "(0, ζ, 0)": {"ζ = 0": [0, 0, 0, 23, 28, 32, 36, 40, 52, 53, 53, 58, 59, 63, 64, 71, 88, 88, 104, 104, 107, 110, 117, 123, 139, 140, 141, 142, 146, 150, 151, 174, 185, 187, 187, 194, 195, 195, 196, 198, 206, 206, 210, 212, 213, 217, 217, 225], "ζ = 1/4*": [-18, 35, 37, 39, 49, 50, 55, 57, 63, 64, 65, 70, 75, 80, 80, 81, 93, 94, 100, 102, 104, 108, 127, 130, 135, 135, 144, 145, 151, 155, 162, 168, 182, 184, 185, 186, 190, 193, 196, 198, 204, 206, 211, 212, 213, 214, 214, 215], "ζ = 1/2": [43, 43, 50, 50, 52, 52, 57, 57, 63, 63, 73, 73, 78, 78, 81, 81, 92, 92, 93, 93, 120, 120, 136, 136, 149, 149, 151, 151, 152, 152, 157, 157, 179, 179, 179, 179, 183, 183, 196, 196, 209, 209, 209, 209, 214, 214, 216, 216]}, "(0, 0, ζ)": {"ζ = 0": [0, 0, 0, 23, 28, 32, 36, 40, 47, 52, 53, 53, 58, 59, 63, 71, 88, 88, 104, 104, 107, 115, 123, 125, 139, 140, 141, 141, 145, 146, 150, 151, 185, 186, 187, 187, 195, 195, 195, 198, 206, 210, 210, 212, 213, 217, 218, 225], "ζ = 1/4*": [10, 11, 19, 22, 29, 30, 31, 46, 48, 48, 52, 54, 58, 60, 61, 69, 87, 87, 101, 103, 112, 116, 124, 125, 139, 140, 141, 143, 143, 147, 150, 150, 185, 186, 187, 187, 195, 195, 195, 197, 206, 209, 211, 212, 213, 214, 220, 224], "ζ = 1/2": [18, 18, 20, 20, 30, 30, 36, 36, 50, 50, 55, 55, 56, 56, 64, 64, 87, 87, 100, 100, 116, 116, 124, 124, 139, 139, 141, 141, 147, 147, 148, 148, 185, 185, 187, 187, 195, 195, 196, 196, 207, 207, 212, 212, 213, 213, 223, 223]}}, "density_of_states": {"bin_width_cm-1": 20, "percent_of_modes": [1, 5, 14, 12, 7, 7, 6, 14, 2, 15, 16, 1]}, "mean_frequency_cm-1": 128, "mean_frequency_by_element_cm-1": {"Cu": 122, "Sb": 102, "Se": 144}, "debye_temperature_of_the_mean_frequency_K": 246, "widest_gap_cm-1": 0, "zero_point_energy_meV_per_atom": 23.8, "vibrational_free_energy_meV_per_atom": {"50 K": 22, "100 K": 16, "200 K": -10, "298 K": -48, "600 K": -207, "1000 K": -477}, "vibrational_entropy_J_per_K_mol_atoms": {"50 K": 7.1, "100 K": 17.3, "200 K": 31.9, "298 K": 41.3, "600 K": 58.4, "1000 K": 71.1}, "isochoric_heat_capacity_J_per_K_mol_atoms": {"50 K": 10.7, "100 K": 18.5, "200 K": 22.9, "298 K": 24.0, "600 K": 24.7, "1000 K": 24.9}, "isochoric_specific_heat_at_298_K_J_per_g_K": 0.28, "mean_on_site_force_constant_N_per_m": {"Cu": 68, "Sb": 99, "Se": 113}, "rms_displacement_along_one_axis_at_298_K_Å": null, "rms_displacement_along_one_axis_at_0_K_Å": null, "rms_displacement_by_axis_at_298_K_Å": null}, "measured": ["Measured on CuSbSe2 (Pnma): highest zone-centre phonon 223.1 cm⁻¹ (film, far-infrared FTIR).", "Measured: standard entropy 173 J/(mol K) (298 K, EMF with a Cu+ solid electrolyte).", "Measured: standard entropy 173 J/(mol K) (give or take 2, at 298 K, from electromotive force measurements)."], "ground_state": {"method": "r²SCAN+rVV10", "program": "dft", "energy_above_hull_meV_per_atom": 0, "magnetic_order": "none"}, "notes_on_the_results": {"notes": ["No mode is imaginary at the wavevectors that were calculated. Between them the interpolation dips to 21i cm⁻¹ in a few modes, which is probably its own error. Calculated directly at q = (0, 1/5, 0), where it gave 21i, the lowest mode is 32 cm⁻¹.", "The optical frequencies at Γ are without the shift of the longitudinal modes, which takes none above the highest.", "The zone's boundary is listed only where a wave doubles the cell. The softest mode there has 52% of its kinetic energy on Sb, 37% on Se and 11% on Cu, and moves the atoms mostly along b. Sb moves furthest.", "The spectrum has no gap wider than 6 cm⁻¹.", "The displacements are unsettled and may be far off, and the sums at 50 to 200 K are less sure than the rest, since they rest on the longest waves, which the interpolation makes too soft."]}, "run_times": {"this_property": ["r²SCAN+rVV10 single point, 73 runs: from 19 s (16 atoms, 200 k-points) to 8.1 min (80 atoms, 40 k-points) on 16 vCPUs, summing to 2.5 h.", "r²SCAN DFPT permittivity and Born charges with their ground state (16 atoms, 72 k-points, 200-point k-mesh for the density and further k-points of its own for the field's response): 4.7 min on 16 vCPUs (AMD EPYC).", "phonopy, phonon spectrum and thermal properties from given force constants (16 atoms): 6 s on 4 vCPUs (Intel Xeon).", "phonopy, phonon density of states from given force constants (16 atoms): 2 s on 4 vCPUs (Intel Xeon).", "phonopy, phonon dispersion from given force constants (16 atoms): 1 s on 4 vCPUs (Intel Xeon).", "Together these used 41 vCPU-hours."]}}